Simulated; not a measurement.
{"formula": "Sc2Pd2Ag", "space_group": "C2/c", "property": "orbital make-up of the electronic states", "method": {"name": "r²SCAN, with Löwdin's projections of the states", "program": "our DFT code", "known_error": "In our tests on 61 crystals, our DFT code and VASP agreed within 0.05 eV on a centre and 1 point on a share nine times in ten, but another choice of orbitals often changes a share by 10 to 60% of itself, and typically moves a centre by 0.1 eV, or by 0.3 for an early metal's d and 0.7 for a metal's p."}, "notes": ["Our DFT code projects the states on free atoms' orbitals, made orthogonal by Löwdin's method, and our own script averages over energy, so counts and shares are approximate.", "A shell's centre is the mean energy of the middle 80% of its filled states, over all its element's atoms, and its marks are the means around their 10% and 90% points. Its count includes its share of the bonds, so a formally empty shell has one too.", "Energies are from the Fermi level, and states are counted down to −12 eV, or −17 for Sc 3d. A shell may have gaps between its marks, so its centre is a mean and needn't be a level. Weight in a distant band can pull a mark far out, and the centre too.", "Densities of states are of both spins, and are converged to about 5%, except beside narrow peaks and in dips. Those at the Fermi level are averaged over about 0.1 eV, so beside a steep edge they take in its tail.", "The rest of the states lies in shells that aren't named, such as most elements' outer s, or in no orbital, as between the atoms. Most metals' empty p shells aren't projected on, so their neighbours' counts and shares take in part of that weight.", "The d shell of Sc is wide enough to take in part of the neighbours' states, so its weight in the filled states and at the Fermi level can be too high."], "values": {"filled_shells": {"Sc 3d": {"electrons_per_atom": 1.7, "centre_eV": -2.25, "lower_mark_eV": -5.1, "upper_mark_eV": -0.2}, "Pd 4d": {"electrons_per_atom": 9.3, "centre_eV": -3.47, "lower_mark_eV": -4.9, "upper_mark_eV": -2.3}, "Ag 4d": {"electrons_per_atom": 9.7, "centre_eV": -5.48, "lower_mark_eV": -5.9, "upper_mark_eV": -3.7}}, "states_at_the_fermi_level_per_eV_per_atom": 0.57, "mean_states_per_eV_per_atom_in_ranges_from_the_fermi_level": {"−1.5 to 0 eV": 0.41, "−0.3 to 0 eV": 0.51, "0 to 0.3 eV": 0.65, "0 to 1.5 eV": 0.99}, "shares_at_the_fermi_level_percent": {"Sc 3d": 62, "Pd 4d": 10, "Ag 4d": 2, "the rest": 27}, "states_at_the_fermi_level_per_eV_per_atom_of_its_element": {"Sc 3d": 0.87, "Pd 4d": 0.14, "Ag 4d": 0.053}}, "structure": {"cell": {"a": 9.784, "b": 5.214, "c": 7.629, "beta": 111.29}, "sites": [["Sc", "8f", 0.1586, 0.1578, 0.1494], ["Pd", "8f", 0.1246, 0.3588, 0.4866], ["Ag", "4e", 0, 0.7656, 0.25]], "relaxed_in": "r²SCAN", "starting_structure": "a calculated one from the Alexandria database"}, "ground_state": {"method": "r²SCAN", "program": "our DFT code", "energy_above_hull_meV_per_atom": 90, "magnetic_order": "none"}, "notes_on_the_results": {"notes": ["Within 1.5 eV of the Fermi level the density of states, per eV and atom and averaged over about 0.1 eV, is highest (1.31) at +0.80 eV. Within 1.5 eV of the Fermi level it is lowest (0.31) at −1.10 eV."]}, "run_times": {"this_property": ["Our DFT code, r²SCAN single point with density of states (10 atoms, 320 k-points, 2,250-point k-mesh for the density of states): 31 s on 16 vCPUs (AMD EPYC)."]}}